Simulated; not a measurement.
{"formula": "PtCu2", "space_group": "I4_1/amd", "property": "relaxed structure and formation energy", "method": {"name": "r²SCAN", "program": "our DFT code", "known_error": "On alloys and other crystals with few anions or none in our tests, it missed measured formation enthalpies by 0.05 eV per atom and volumes by 1.5% on average. Its competing phases and elements may have used any of our builds. Put on one zero, their energies agreed within 0.13 meV per atom in nine of ten, but about one magnetic run in fifty ended in another state."}, "notes": ["A learned potential took the relaxation's first steps, and DFT finished it. No distortion of lower symmetry was looked for, except any that an order of spins or orbitals brings, so the crystal may be unstable against one.", "The values with spin–orbit coupling rest on a further run, with no atom moved. All the others leave it out. In our tests on six compounds, our DFT code and VASP differed by 0.01 eV per atom on average in the coupling's effect on the formation energy.", "The hull is built from a list of measured and predicted phases of these elements, in the same method. Most of those were relaxed by a learned potential and then loosely by DFT, which in a few left the potential's cell as it was.", "In our tests the cohesive energies of 22 transition metals missed by 0.4 eV per atom on average, and a compound carries its elements' errors in proportion.", "The states at the Fermi level are averaged over about 0.1 eV.", "A label such as Cu1 counts that element's sites, in the structure's order.", "The formation energy is relative to fcc Pt and fcc Cu.", "Our list of phases has no other structure of this formula, so none was compared."], "values": {"formation_energy_eV_per_atom": -0.16, "energy_above_hull_meV_per_atom": 8, "cohesive_energy_eV_per_atom": 4.65, "band_gap_eV": 0.0, "states_at_fermi_level_per_eV_per_atom": 0.5, "unenhanced_sommerfeld_coefficient_mJ_per_K2_per_mol_of_atoms": 1.17, "density_g_per_cm3": 13.88, "volume_Å3_per_atom": 12.84, "magnetic_order": "none", "formation_energy_with_spin_orbit_eV_per_atom": -0.148, "band_gap_with_spin_orbit_eV": 0.0, "states_at_fermi_level_with_spin_orbit_per_eV_per_atom": 0.51, "dimensions_of_bonding": 3, "is_polar": false, "nearest_neighbours_Å": {"Pt–Cu": 2.58, "Cu–Cu": 2.61}, "neighbours": {"Pt": "10 Cu at 2.58 to 2.70 Å and 2 Pt at 2.72 Å [cuboctahedron]", "Cu1": "4 Pt (2 at 2.58 and 2 at 2.60 Å) and 8 Cu (2 at 2.61 and 6 at 2.62 Å) [cuboctahedron]", "Cu2": "6 Cu (2 at 2.61, 2 at 2.62 and 2 at 2.68 Å) and 6 Pt (4 at 2.62 and 2 at 2.70 Å) [cuboctahedron]"}, "lowest_mixture_of_other_formulas": [{"formula": "PtCu3", "space_group": "P4/mmm", "share_of_atoms": 0.667, "formation_energy_eV_per_atom": -0.16, "structure_is_by_analogy": true}, {"formula": "PtCu", "space_group": "R-3m", "share_of_atoms": 0.333, "formation_energy_eV_per_atom": -0.184, "structure_is_from": "the Materials Project"}], "energy_above_that_mixture_meV_per_atom": 8}, "structure": {"origin_choice": 2, "cell": {"a": 3.703, "c": 22.484}, "sites": [["Pt", "8e", 0, 0.25, 0.2944], ["Cu", "8e", 0, 0.25, 0.1246], ["Cu", "8e", 0, 0.25, 0.793]], "relaxed_in": "r²SCAN", "before_relaxation": {"source": "a calculated one from the Alexandria database", "space_group": "I4_1/amd", "origin_choice": 2, "cell": {"a": 3.763, "c": 22.509}, "sites": [["Pt", "8e", 0, 0.25, 0.2943], ["Cu", "8e", 0, 0.25, 0.1246], ["Cu", "8e", 0, 0.25, 0.7929]]}}, "notes_on_the_results": {"notes": ["The relaxed crystal is itself among the listed phases, one from Alexandria.", "No lower state came from starting with parallel spins."]}, "run_times": {"relaxation_and_ground_state": ["The learned potential PET-MAD, first guess at the structure, which DFT may not use (12 atoms): 11 s on 4 vCPUs (Intel Xeon).", "Our DFT code, r²SCAN single point, 5 runs (12 atoms): from 6 s (200 k-points, light settings) to 13 s (675 k-points) on 4 vCPUs (AMD EPYC), summing to 48 s.", "Our DFT code, r²SCAN relaxation (12 atoms, 256 k-points, 5 steps): 9 s on 16 vCPUs (Intel Xeon).", "Our DFT code, r²SCAN single point with band energies (12 atoms, 288 k-points, bands at 152 k-points): 15 s on 16 vCPUs (Intel Xeon).", "Our DFT code, r²SCAN single point with density of states (12 atoms, 144 k-points, 1,152-point k-mesh for the density of states): 15 s on 4 vCPUs (AMD EPYC).", "Our DFT code, r²SCAN+SOC single point with density of states (12 atoms, 144 k-points, 1,152-point k-mesh for the density of states): 16 s on 16 vCPUs (AMD EPYC).", "Together these used 16 vCPU-minutes."]}}